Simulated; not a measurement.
{"material": "amorphous Si₇₈Zr₂₂ oxynitride with 21% N", "nominal_atomic_percent": {"N": 13.53, "O": 50.89, "Si": 27.76, "Zr": 7.83}, "how_its_cells_were_made": "The learned potential PET-MAD-S 1.6 cooled 6 melts of about 103 atoms (starting temperature 4000 to 4500 K) at 88 to 98 K/ps, with its pressure corrected to DFT's, to 45% of their starting temperature, and then to 300 K in a few ps. VASP, in r²SCAN+rVV10 without spin, then relaxed each glass's atoms and volume at 0 K. Springs kept the hot anions from pairing. So fast a quench leaves more disorder than a real glass has, and the composition may really crystallise or unmix.", "cell": "Number 4 of 6. One cell's values scatter about the glass's.", "atoms_in_the_cell": {"N": 14, "O": 51, "Si": 28, "Zr": 8}, "structure": {"method": "A learned potential's quench, last relaxed in r²SCAN+rVV10 by our DFT code.", "cubic_cell_side_angstrom": 10.96, "positions_angstrom": {"N": [[1.85, 0.16, 7.65], [8.02, 7.94, 0.29], [5.51, 0.69, 5.35], [3.37, 4.7, 4.4], [2.07, 9.49, 4.93], [10.54, 1.27, 8.95], [7.84, 1.43, 1.39], [9.95, 10.68, 7.11], [1.12, 9.16, 10.08], [1.42, 8.53, 7.24], [1.17, 3.64, 4.46], [9.82, 8.67, 5.12], [7.9, 4.71, 6.9], [3.8, 10.73, 3.03]], "O": [[5.3, 8.08, 0.06], [6.43, 8.46, 2.42], [5.51, 4.08, 2.96], [4.95, 1.43, 1.22], [10.39, 1.56, 3.64], [1.05, 6.54, 8.85], [4.51, 5.69, 10.48], [5.34, 9.17, 4.6], [4.03, 7.66, 8.74], [5.47, 5.87, 6.37], [7.72, 9.38, 6.95], [8.32, 3.8, 2.38], [9.09, 7.18, 2.84], [1.77, 9.08, 2.07], [9.66, 6.15, 5.29], [10.74, 7.73, 0.97], [9.28, 9.69, 2.09], [2.38, 4.44, 0.03], [7.27, 5.1, 4.37], [2.31, 7.13, 0.38], [0.36, 1.84, 6.16], [1.27, 6.56, 3.93], [7.33, 3.78, 10.94], [5.04, 6.69, 3.8], [7.71, 1.02, 8.05], [8.7, 10.17, 9.61], [3.42, 2.33, 5.6], [2.34, 0.67, 0.9], [10.69, 4.79, 7.25], [2.54, 4.57, 8.28], [3.85, 10.11, 9.91], [6.7, 6.71, 8.99], [1.69, 5.91, 6.25], [5.94, 3.35, 5.98], [6.08, 9.36, 8.87], [5.26, 1.64, 7.65], [7.37, 7.6, 4.76], [9.55, 3.51, 5.23], [5.78, 4.29, 8.89], [3.08, 2.32, 2.9], [8.34, 10.88, 4.87], [6.81, 5.84, 1.73], [4.07, 9.81, 6.97], [9.82, 2.84, 0.28], [2.64, 2.15, 9.58], [9.97, 7.97, 8.52], [0.51, 3.76, 9.44], [6.42, 10.28, 0.53], [6.46, 0.12, 2.98], [3.63, 5.67, 1.95], [8.9, 3.34, 8.88]], "Si": [[6.06, 7.92, 3.88], [6.37, 0.66, 1.41], [7.04, 4.68, 2.82], [3.17, 5.78, 0.45], [4.43, 5.29, 3.26], [2.51, 9.71, 3.35], [4.93, 2.04, 6.09], [6.59, 8.7, 0.85], [1.24, 8.32, 0.61], [10.82, 2.6, 4.82], [10.19, 2.8, 9.65], [1.16, 5.39, 7.75], [2.46, 9.81, 6.73], [1.78, 5.25, 4.69], [0.65, 8.16, 8.73], [9.43, 4.79, 6.22], [9.27, 8.14, 1.51], [8.98, 9.89, 5.98], [2.8, 3.09, 4.29], [8.34, 2.96, 0.96], [9.12, 0.3, 8.52], [6.62, 4.87, 5.83], [5.25, 10.7, 4.03], [8.94, 7.38, 4.44], [3.49, 1.1, 1.91], [0.32, 0.78, 7.37], [4.74, 8.81, 9.62], [2.11, 3.62, 9.64]], "Zr": [[2.18, 0.15, 9.83], [0.74, 7.88, 5.42], [8.1, 8.38, 9.0], [7.13, 3.08, 8.08], [8.86, 0.4, 3.03], [4.78, 5.91, 8.23], [6.55, 5.62, 10.72], [5.92, 10.62, 7.21]]}}, "density": {"method": "The volume that VASP's r²SCAN+rVV10 gave after the learned potential's quench.", "known_error": "It was 4% from the measured density (root mean square) in 45 oxide glasses and dense films.", "g_per_cm3": 3.19}, "thermal_conductivity": {"method": "Calculated by the harmonic theory of Allen and Feldman, in r²SCAN+rVV10 without spin, by our plane-wave PAW DFT code. That relaxed the cell's atoms again at its volume, to 0.003 eV/Å, and found its force constants by perturbation theory, at 500 eV and Γ. They were interpolated to 4×4×4 wavevectors, with the long-ranged forces of the Born charges. A mode's diffusivity sums its couplings to the others by the heat flux, and we gave that sum's delta function a Gaussian's standard deviation of 1.5 meV, which is four spacings of the lower half of the modes. The modes have Bose–Einstein statistics, and the structure is frozen at every temperature. Anharmonicity, the long free paths of sound waves, any electrons' heat and a film's interfaces are left out.", "known_error": "It usually reads low, and it failed its check on films. For about 55 bulk oxide glasses at room temperature, it gave a median 0.8 of the measured value, and 0.65 to 1.1 for eight in ten. About a quarter of those were measured as diffusivities, which we multiplied by our own heat capacities. For 19 oxide and nitride films the median was 0.8 too, but that range was 0.5 to 1.6, and it predicted the changes between one laboratory's films no better than assuming none. In–Zn and In–Ga–Zn oxides read 0.45 to 0.75, and no oxide of Hf or Zr could be checked. Other temperatures are nearly unchecked, and the cold values can be much lower still, as Si₃N₄'s was at 100 K.", "at_300_k_w_per_m_k": 0.858, "along_x_y_and_z_at_300_k_w_per_m_k": [0.827, 0.939, 0.809], "by_temperature_w_per_m_k": {"100 K": 0.403, "150 K": 0.575, "200 K": 0.698, "250 K": 0.789, "300 K": 0.858, "400 K": 0.953, "500 K": 1.01, "600 K": 1.05}}, "dielectric_response": {"method": "Perturbation theory in r²SCAN+rVV10 by our DFT code, on a shifted 2×2×2 mesh, with the ions' part from the harmonic modes at Γ. One soft mode can dominate that part in a cell.", "known_error": "These weren't themselves checked against measurements. In 356 oxide cells both constants were a median 2% above those of a method in VASP, whose static constant erred by about 25% against measured oxides. That one was 1.6 to 1.8 times too high for five of nine films with much La or Zr, and only 0.4 to 0.6 of the four highest measured constants, those of Nb₂O₅, SrTa₂O₆, LaLuO₃ and a bismuth borate.", "electronic_dielectric_constant": 3.13, "static_dielectric_constant": 8.61, "mean_born_charges_e": {"N": -2.25, "O": -1.96, "Si": 3.39, "Zr": 4.57}}, "run_times": ["r²SCAN+rVV10 relaxation, perturbation theory with a field and Allen–Feldman sums in our DFT code (101 atoms): 547 s on 16 vCPUs (AMD EPYC)."]}